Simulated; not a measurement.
{"formula": "CsLu(BH4)4", "space_group": "I4_1/a", "property": "relaxed structure and formation energy", "method": {"name": "r²SCAN", "program": "dft", "known_error": "On compounds other than oxides and halides in our tests, it missed measured formation enthalpies by 0.06 eV per atom and volumes by 1.6% on average. Its competing phases and elements may have used any of our builds. Put on one zero, their energies agreed within 0.13 meV per atom in nine of ten, but about one magnetic run in fifty ended in another state."}, "notes": ["A learned potential took the relaxation's first steps, and DFT finished it. No distortion of lower symmetry was looked for, except any that an order of spins or orbitals brings, so the crystal may be unstable against one.", "The hull is built from a list of measured and predicted phases of these elements, in the same method. Most of those were relaxed by a learned potential and then loosely by DFT, which in a few left the potential's cell as it was.", "The formation energy leaves out zero-point energy, which matters with so much hydrogen.", "A label such as H1 counts that element's sites, in the structure's order.", "The formation energy is relative to bcc Cs, hcp Lu (ferromagnetic in r²SCAN, unlike the real metal; the moments lower that metal by about 25 meV per Lu atom), α-rhombohedral B and H₂ molecules.", "Our list of phases has no other structure of this formula, so none was compared.", "The gap in r²SCAN is typically 20 to 30% too narrow, by our tests."], "values": {"formation_energy_eV_per_atom": -0.365, "energy_above_hull_meV_per_atom": 0, "cohesive_energy_eV_per_atom": 3.42, "band_gap_eV": 6.73, "gap_is_direct": false, "least_direct_gap_eV": 6.75, "density_g_per_cm3": 2.34, "volume_Å3_per_atom": 11.86, "magnetic_order": "none", "dimensions_of_bonding": 3, "is_polar": false, "nearest_neighbours_Å": {"B–H": 1.2, "Lu–H": 2.24, "Cs–H": 3.15}, "neighbours": {"Cs": "12 H (4 at 3.15, 4 at 3.29 and 4 at 3.33 Å)", "Lu": "12 H (4 at 2.24 and 8 at 2.27 Å) [LuH₁₂ cuboctahedron]", "B": "4 H (1 at 1.20, 2 at 1.23 and 1 at 1.24 Å)", "H1 and H2": "1 B at 1.23 Å and 1 Lu at 2.24 to 2.27 Å", "H3": "1 B at 1.24 Å, 1 Lu at 2.27 Å and 1 Cs at 3.29 Å", "H4": "1 B at 1.20 Å and 2 Cs at 3.15 and 3.33 Å"}, "shortest_distances_of_other_pairs_Å": {"Lu–B": 2.41, "Cs–B": 3.71}, "lowest_mixture_of_other_formulas": [{"formula": "Lu(BH4)3", "space_group": "Fm-3c", "share_of_atoms": 0.727, "formation_energy_eV_per_atom": -0.317, "structure_is_from": "the Materials Project"}, {"formula": "CsBH4", "space_group": "F-43m", "share_of_atoms": 0.273, "formation_energy_eV_per_atom": -0.46, "structure_is_from": "the Materials Project"}], "energy_above_that_mixture_meV_per_atom": -9}, "structure": {"origin_choice": 2, "cell": {"a": 7.432, "c": 18.896}, "sites": [["Cs", "4a", 0, 0.25, 0.125], ["Lu", "4b", 0, 0.25, 0.625], ["B", "16f", 0.107, 0.0008, 0.6949], ["H", "16f", 0.0517, 0.4648, 0.7077], ["H", "16f", 0.11, 0.4436, 0.545], ["H", "16f", 0.1156, 0.4681, 0.3691], ["H", "16f", 0.1285, 0.0867, 0.9796]], "relaxed_in": "r²SCAN", "before_relaxation": {"source": "a guess, made by putting other elements into another crystal's structure, and relaxing or resizing it with learned potentials", "space_group": "I4_1/a", "origin_choice": 2, "cell": {"a": 7.507, "c": 18.518}, "sites": [["Cs", "4a", 0, 0.25, 0.125], ["Lu", "4b", 0, 0.25, 0.625], ["B", "16f", 0.1146, 0.0039, 0.6959], ["H", "16f", 0.0416, 0.4608, 0.7104], ["H", "16f", 0.108, 0.4504, 0.546], ["H", "16f", 0.1194, 0.4699, 0.3692], ["H", "16f", 0.1348, 0.0779, 0.9818]]}}, "notes_on_the_results": {"notes": ["Through its 12 H, Lu shares faces with 4 B. Through its 4 H, B shares a face with 1 Lu. That count leaves out Cs.", "The relaxed crystal is itself among the listed phases, one built by analogy with a form of CsYB₄H₁₆.", "No moments survive from a start with parallel spins.", "The band gap is indirect, from a point near k = (0.23, 0.17, 0) to the zone-boundary point k = (0, 0, 1). The least direct gap lies at the zone-boundary point k = (0, 0, 1). Here k is in the reciprocal axes of the conventional cell."]}, "run_times": {"relaxation_and_ground_state": ["The learned potential PET-MAD, first guess at the structure, which DFT may not use (44 atoms): 30 s on 4 vCPUs (AMD EPYC).", "r²SCAN single point, 2 runs (44 atoms): 7 s (3×3×3 k-mesh, spin-polarised) and 8 s (75 k-points) on 16 vCPUs (Intel Xeon).", "r²SCAN relaxation (44 atoms, 3×3×3 k-mesh, 7 steps): 23 s on 16 vCPUs (Intel Xeon).", "r²SCAN single point with band energies, 3 runs (44 atoms, 3×3×3 k-mesh): from 9 s (bands at 15 k-points) to 13 s (bands at 13 k-points) on 16 vCPUs (Intel Xeon), summing to 34 s.", "Together these used 21 vCPU-minutes."]}}